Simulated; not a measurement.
{"step": "Al(CH3CH(CH2)CH3)Br* → AlBr* + CH3CH(CH2)CH3*", "abbreviations": {"CH3CH(CH2)CH3": "isobutyl, C4H9"}, "face": "Al₃Ti(110)", "about": "Part of a network of reactions for the thermal atomic layer deposition of Al3Ti on itself. The slab was cut from the crystal at rev-vdW-DF2's lattice (a = 3.833, c = 8.610 Å), and is 8.1 Å thick, with its lowest 57% of atoms held and Al outermost. In rev-vdW-DF2 it had the lowest surface energy of 23 endings of 9 low-index faces that aren't polar, each in its smallest cell, at chemical potentials midway between those of the film's equilibria with its two neighbouring solids. In rev-vdW-DF2's tests of this slab with Cl, CO and an adatom, a finer k-mesh than the energies' moved an energy of adsorption by up to 0.03 eV (1.9%), a wider cell (where the site was the same) by 0.007 eV (0.5%), and more held layers by 0.07 eV (4.5%), where the percentages are of those energies' mean size.", "method": "Plane-wave PAW DFT in our DFT code. rev-vdW-DF2 made the structures and vibrations, from starts that learned potentials proposed, and r²SCAN+rVV10, optB88-vdW and RPBE are single points on those structures. optB88-vdW is close kin to rev-vdW-DF2, so their agreement shows little, and RPBE has no dispersion, so it binds large fragments too weakly. A star marks what is adsorbed. Each fragment is alone in its cell on a clean face, where a film that grows is crowded and rough. Energies are electronic, with no zero-point energy unless they say so. The slab is Al66Ti18, with its lowest 48 atoms held, in a cell of 1.40 nm² by 27.5 Å, with a dipole correction. Its k-mesh is 2×2 shifted for structures and 3×3 shifted for energies, which are extrapolated from a Gaussian smearing of 0.2 eV. Each energy had a search for lower electronic states. rev-vdW-DF2's also tested for a magnet, and the other methods have spin only where it found one. Wavenumbers are with the slab held still, so by the reduced mass the stretch of a bond to one of its atoms is too low, by up to about half where that atom is much the lighter. Reactants and products are each at their lowest found, and apart, from runs that aren't among those timed here. Atoms count as bonded within 1.22 times the sum of their covalent radii plus 0.1 Å, and hollows of different stacking aren't told apart.", "search": "The learned potential PET-MAD began 18 scans and 40 guesses with the bonds half made, and refined the lowest, which it also tried at 24 other places. Another learned potential climbed from 32 copies of the lowest tops. DFT tried 5 of the lowest paths, and a lower one may exist. Moves between sites and conformers are taken to be faster than the step. One calculator jumped between all these structures, which is the likely cause of any warning on its trajectory's energy.", "known_errors": ["Against 15 barriers of small molecules on Ru, Rh, Ir and NiAl, derived from measurements (three are those of functionals that match molecular beams, one of them RPBE), the mean absolute error was 0.41 eV (46% of the mean size) in rev-vdW-DF2, 0.50 (55%) in r²SCAN+rVV10, 0.35 (39%) in optB88-vdW and 0.16 (18%) in RPBE. On average rev-vdW-DF2 put the 7 from the gas 0.56 eV (77%) too low, the 5 splittings on the surface 0.29 eV (31%) too low and the 3 recombinations 0.28 eV (22%) too high. In rev-vdW-DF2, 29 differences between them of over 0.2 eV (0.87 on average) were 58% off, and 86% had the right sign. So rev-vdW-DF2 missed our pass mark (0.2 eV and 25%, with differences under 50% off and 85% right in sign). RPBE met it. Trends between faces are barely tested. No measured case had a halogen, a precursor or a large ligand, or was on Mo or a silicide.", "In all 26 whole reactions that were checked against tabulated enthalpies (of metal halides, carbonyls and RuO₄), all four methods put the way from the gaseous precursor to the film too far uphill, by a mean 1.6 to 1.9 eV a molecule (47% to 57% of the mean size). Their spread doesn't show this error, and how it's shared among the steps is unknown.", "A random 162 steps were searched again on PET-MAD alone, about three times as hard and from another seed. In rev-vdW-DF2 its top was over 0.1 eV lower (about 14% of a typical barrier) in 24, and that much higher in 11. Only 10 of the lower ones were converged saddles that lead to the products, and those were at most 0.5 eV lower.", "As a test of the program alone, VASP made r²SCAN+rVV10 single points on the same structures for 1099 steps of smaller fragments without spin. Its barriers differed from our DFT code's by a mean 0.004 eV (0.6% of their mean size), and by at most 0.03."], "outcome": "The top is a saddle that was converged on DFT's forces, with a negative curvature along its mode. DFT relaxations from its two sides gave the structures before and after it. Those could stop at 0.05 eV/Å, so either may be a shelf and no true minimum.", "top_above_the_reactants_eV": {"rev-vdW-DF2": 0.43, "r²SCAN+rVV10": 0.43, "optB88-vdW": 0.44, "RPBE": 0.49, "range": "0.06 eV, 13% of their mean size (0.01 eV without RPBE)"}, "reaction_energy_eV": {"rev-vdW-DF2": 0.5, "r²SCAN+rVV10": 0.54, "optB88-vdW": 0.49, "RPBE": 0.38, "range": "0.16 eV, 34% of their mean size (0.05 eV without RPBE)", "signs": "agree"}, "rates": {"about": "By transition-state theory, at kT/h over the highest in free energy of the top and the two sides, with no tunnelling, diffusion or count of equivalent paths. Where two fragments meet, a constant is per site, and is to be multiplied by both coverages. The adsorbate's atoms vibrate harmonically on a rigid slab, with imaginary modes and those under 50 cm⁻¹ raised to that, which understates the entropy of what is loosely bound.", "°C": [200, 300, 400], "forward": {"rev-vdW-DF2_zero_point_change_to_the_top_eV": -0.02, "rev-vdW-DF2_prefactor_over_the_top_at_300_°C_per_s": "1.7e+12", "log10_rate_constant_per_s": {"rev-vdW-DF2": [7.8, 8.6, 9.1], "r²SCAN+rVV10": [7.5, 8.6, 9.1], "optB88-vdW": [7.7, 8.5, 9.0], "RPBE": [7.1, 8.0, 8.7], "range": [0.7, 0.6, 0.4], "range_without_RPBE": [0.3, 0.1, 0.1]}}, "backward": {"rev-vdW-DF2_zero_point_change_to_the_top_eV": -0.01, "rev-vdW-DF2_prefactor_over_the_top_at_300_°C_per_s": "1.1e+12", "log10_rate_constant_per_s": {"rev-vdW-DF2": [12.8, 12.7, 12.6], "r²SCAN+rVV10": [13.0, 13.1, 13.0], "optB88-vdW": [12.6, 12.5, 12.5], "RPBE": [10.9, 11.1, 11.3], "range": [2.1, 2.0, 1.7], "range_without_RPBE": [0.4, 0.6, 0.5]}}}, "in_rev-vdW-DF2": {"apart": {"Al(CH3CH(CH2)CH3)Br*": "Al to 4 Al and 1 Ti; Br to 1 Al", "AlBr*": "Al to 4 Al and 1 Ti", "CH3CH(CH2)CH3*": "C to 1 Al"}, "along_the_path": {"before": {"eV_against_the_top_on_the_structures_mesh": -0.4, "parting_Al1–C3_Å": 2.0, "bonded": "Al to 4 Al and 1 Ti; Br to 1 Al"}, "top": {"eV_against_the_top_on_the_structures_mesh": 0.0, "parting_Al1–C3_Å": 2.61, "bonded": "Al to 4 Al and 1 Ti; C to 1 Al"}, "after": {"eV_against_the_top_on_the_structures_mesh": -0.06, "parting_Al1–C3_Å": 3.37, "bonded": "Al to 4 Al and 1 Ti; C to 1 Al"}}, "at_the_top": {"bonds_to_the_slab_Å": {"Al1–Ti(s)": [2.57], "Al1–Al(s)": [2.71, 2.83, 2.98, 3.04], "C3–Al(s)": [2.1]}, "own_bonds_Å": {"Al1–Br2": 2.32, "C3–C6": 1.54, "C6–C8": 1.53, "C6–C12": 1.53}, "bader_charge_e": -0.89, "bader_charges_e": {"Al1": 0.67, "Br2": -0.77, "C3": -0.75, "C6": 0.08, "C8": 0.0, "C12": 0.03}, "work_function_eV": {"clean": 4.3, "with_it": 4.33}, "d_band_centre_of_the_bonded_atoms_when_clean_eV": 1.23, "largest_move_of_a_slab_atom_Å": 0.25, "wavenumbers_cm-1": "48i 24 43 57 58 79 110 137 163 176 235 238 288 364 388 412 505 561 798 893 925 938 975 1042 1144 1151 1181 1283 1287 1343 1361 1372 1426 1436 1447 1450 2766 2859 2881 2905 2930 2973 2994 3002 3003", "structure_Å": "Al1 0.00 0.00 1.28; Br2 0.89 0.82 3.26; C3 -1.30 -2.01 2.32; H4 -0.49 -1.57 2.94; H5 -1.05 -3.09 2.37; C6 -2.64 -1.75 3.03; H7 -3.45 -2.20 2.41; C8 -2.94 -0.26 3.16; H9 -3.93 -0.08 3.60; H10 -2.19 0.23 3.81; H11 -2.92 0.24 2.18; C12 -2.70 -2.44 4.39; H13 -2.54 -3.53 4.29; H14 -1.91 -2.05 5.06; H15 -3.67 -2.28 4.88; Ti(s) 0.05 0.17 -1.28; Al(s) -1.38 -2.07 0.23; Al(s) 1.44 2.33 -0.04; Al(s) 1.45 -2.02 -0.06; Al(s) -1.34 2.32 -0.02"}}, "notes": ["In rev-vdW-DF2, r²SCAN+rVV10, optB88-vdW the top lies below the reactants or the products, so the barrier is only the rise to the higher of those."], "run_times": ["a search for a fragment's poses with the learned potential PET-MAD (99 atoms): 866 s on 16 vCPUs (AMD EPYC).", "a search for a step's saddles with the learned potential PET-MAD (99 atoms): 1,486 s on 16 vCPUs (Intel Xeon).", "rev-vdW-DF2 search for a saddle and its ends in our DFT code, with the learned potential PET-MAD choosing the steps, 2 runs (99 atoms): 743 to 924 s each on 16 vCPUs (AMD EPYC, Intel Xeon).", "rev-vdW-DF2 relaxation of a slab in our DFT code (84 atoms): 22 s on 16 vCPUs (AMD EPYC).", "rev-vdW-DF2 single point on a slab in our DFT code, with a search for lower electronic states, 3 runs (84 to 99 atoms): 15 to 474 s each on 16 vCPUs (AMD EPYC, Intel Xeon).", "r²SCAN+rVV10 single point on a slab in our DFT code, with a search for lower electronic states, 2 runs (84 to 99 atoms): 85 to 116 s each on 16 vCPUs (AMD EPYC).", "optB88-vdW single point on a slab in our DFT code, with a search for lower electronic states, 2 runs (84 to 99 atoms): 29 to 63 s each on 16 vCPUs (AMD EPYC, Intel Xeon).", "RPBE single point on a slab in our DFT code, with a search for lower electronic states, 2 runs (84 to 99 atoms): 21 to 38 s each on 16 vCPUs (AMD EPYC).", "searches for saddles and their ends with a learned potential, and not DFT (99 atoms): 39 s on one shared H100.", "rev-vdW-DF2 force constants of an adsorbate by finite differences in our DFT code, 3 runs (99 atoms): 401 to 720 s each on 16 vCPUs (AMD EPYC)."]}